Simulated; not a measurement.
{"formula": "NiRh4Ge2", "space_group": "R-3m", "property": "orbital make-up of the electronic states", "method": {"name": "r²SCAN, with Löwdin's projections of the states", "program": "our DFT code", "known_error": "In our tests on 61 crystals, our DFT code and VASP agreed within 0.05 eV on a centre and 1 point on a share nine times in ten, but another choice of orbitals often changes a share by 10 to 60% of itself, and typically moves a centre by 0.1 eV, or by 0.3 for an early metal's d and 0.7 for a metal's p."}, "notes": ["Our DFT code projects the states on free atoms' orbitals, made orthogonal by Löwdin's method, and our own script averages over energy, so counts and shares are approximate.", "A shell's centre is the mean energy of the middle 80% of its filled states, over all its element's atoms, and its marks are the means around their 10% and 90% points. Its count includes its share of the bonds, so a formally empty shell has one too.", "Energies are from the Fermi level, and states are counted down to −12 eV, or −17 for Ge 4s and Ge 4p. A shell may have gaps between its marks, so its centre is a mean and needn't be a level. Weight in a distant band can pull a mark far out, and the centre too.", "Densities of states are of both spins, and are converged to about 5%, except beside narrow peaks and in dips. Those at the Fermi level are averaged over about 0.1 eV, so beside a steep edge they take in its tail.", "The rest of the states lies in shells that aren't named, such as most elements' outer s, or in no orbital, as between the atoms. Most metals' empty p shells aren't projected on, so their neighbours' counts and shares take in part of that weight.", "The remaining notes are on the crystal's structure and ground state.", "r²SCAN can give a metal moments that are too large, or that the real one lacks, and can choose the wrong order."], "values": {"filled_shells": {"Ni 3d": {"electrons_per_atom": 8.7, "centre_eV": -2.33, "lower_mark_eV": -4.5, "upper_mark_eV": -0.8}, "Rh 4d": {"electrons_per_atom": 8.4, "centre_eV": -2.68, "lower_mark_eV": -5.2, "upper_mark_eV": -0.8}, "Ge 4s": {"electrons_per_atom": 1.4, "centre_eV": -9.63, "lower_mark_eV": -10.6, "upper_mark_eV": -4.2}, "Ge 4p": {"electrons_per_atom": 2.7, "centre_eV": -4.34, "lower_mark_eV": -6.1, "upper_mark_eV": -1.5}}, "states_at_the_fermi_level_per_eV_per_atom": 0.47, "mean_states_per_eV_per_atom_in_ranges_from_the_fermi_level": {"−1.5 to 0 eV": 1.16, "−0.3 to 0 eV": 0.51, "0 to 0.3 eV": 0.56, "0 to 1.5 eV": 0.42}, "shares_at_the_fermi_level_percent": {"Rh 4d": 58, "Ni 3d": 31, "Ge 4p": 6, "Ge 4s": 1, "the rest": 4}, "states_at_the_fermi_level_per_eV_per_atom_of_its_element": {"Ni 3d": 1.02, "Rh 4d": 0.48, "Ge 4s": 0.021, "Ge 4p": 0.097}}, "structure": {"cell": {"a": 4.116, "c": 20.219}, "sites": [["Ni", "3a", 0, 0, 0], ["Rh", "6c", 0, 0, 0.1244], ["Rh", "6c", 0, 0, 0.3735], ["Ge", "6c", 0, 0, 0.2463]], "relaxed_in": "r²SCAN", "starting_structure": "a calculated one from the Alexandria database"}, "ground_state": {"method": "r²SCAN", "program": "our DFT code", "energy_above_hull_meV_per_atom": 5, "magnetic_order": "ferromagnetic"}, "notes_on_the_results": {"notes": ["Within 1.5 eV of the Fermi level the density of states, per eV and atom and averaged over about 0.1 eV, is highest (2.00) at −1.10 eV. It stays above half of that from −2.83 to −0.68 eV, which reaches beyond those 1.5 eV. Within 1.5 eV of the Fermi level it is lowest (0.22) at +0.90 eV."]}, "run_times": {"this_property": ["Our DFT code, r²SCAN single point with density of states (7 atoms, 10×10×10 k-mesh, 19×19×19 k-mesh for the density of states, spin-polarised): 59 s on 16 vCPUs (AMD EPYC)."]}}